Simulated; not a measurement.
{"formula": "LiTl2CrF6", "space_group": "Fm-3m", "property": "effective masses", "method": {"name": "r²SCAN+U without spin–orbit coupling or phonons, as the bare bands' conductivity masses, averaged over each edge's carriers at 300 K", "program": "The DFT code and BoltzTraP2 26.3.1", "known_error": "We have no test on magnets, whose masses depend strongly on the functional and the U."}, "notes": ["The distance to the next band is the least at one k-point, among the states within 0.1 eV of the edge.", "A density-of-states mass is that of one band with both spins which would hold as many carriers.", "Spin–orbit coupling on its heavy atoms can change the masses markedly.", "The moments are held in their order, which a real crystal may have lost at 300 K. Another order, even of nearly the same energy, can halve or double a heavy mass.", "These masses can depend strongly on the U, and with the same U two codes differed by a quarter in one of our tests. Real carriers in such a crystal may hop as small polarons, which are left out.", "The remaining notes are on the crystal's structure and ground state.", "In our tests on five chlorides and bromides, the gap in r²SCAN with a U was up to 1.5 eV too narrow. We have tested no fluoride, whose gap may be several eV too narrow.", "r²SCAN+U can choose the wrong magnetic order, or give one to a crystal that really has none."], "caution": "The crystal's structure or ground state is in some doubt; see the notes after the results.", "values": {"electron_mass_mₑ": 1.5, "electron_density_of_states_mass_mₑ": 1.8, "effective_density_of_conduction_states_at_300_K_per_cm3": 6.2e+19, "conduction_bottom_at": "X", "distance_to_the_next_conduction_band_of_its_spin_eV": 0.38, "distance_to_the_conduction_bottom_of_the_other_spin_eV": 0.82, "hole_mass_mₑ": 2.4, "hole_density_of_states_mass_mₑ": 3.4, "effective_density_of_valence_states_at_300_K_per_cm3": 1.6e+20, "valence_top_at": "X", "distance_to_the_next_valence_band_of_its_spin_eV": 0.07, "distance_to_the_valence_top_of_the_other_spin_eV": 0.46}, "structure": {"cell": {"a": 8.214}, "sites": [["Li", "4a", 0, 0, 0], ["Tl", "8c", 0.25, 0.25, 0.25], ["Cr", "4b", 0.5, 0.5, 0.5], ["F", "24e", 0.2646, 0, 0]], "relaxed_in": "r²SCAN+U (U = 1 eV on Cr)", "starting_structure": "a calculated one from the Open Quantum Materials Database"}, "ground_state": {"method": "r²SCAN+U", "program": "dft", "energy_above_hull_meV_per_atom": 0, "magnetic_order": "ferromagnetic", "kind_of_order_is_decided_in_this_method": false}, "notes_on_the_results": {"notes": ["The remaining notes are on the crystal's structure and ground state.", "The magnetic order is undecided, since the lowest states are too close to rank with confidence.", "The gap depends on the order: in r²SCAN+U and on the same k-points, another state, with opposed spins and no net moment, has a gap that is 0.21 eV wider."]}, "run_times": {"this_property": ["r²SCAN+U single point with band energies (10 atoms, 432 k-points, bands at 20 k-points, spin-polarised): 25 s on 4 vCPUs (Intel Xeon).", "r²SCAN+U single point with band energies, 4 runs (10 atoms, 432 k-points, spin-polarised): from 10 s (bands at 120 k-points) to 25 s (bands at 320 k-points) on 16 vCPUs (Intel Xeon), summing to 67 s.", "BoltzTraP2, band interpolation and Boltzmann transport (10 atoms, 7 bands, 201 irreducible k-points): 6 s on 4 vCPUs (AMD EPYC).", "Together these used 20 vCPU-minutes."]}}